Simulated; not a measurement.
{"formula": "Ti3AlC2", "space_group": "P6_3/mmc", "property": "sound speeds, the Debye temperature, and rough estimates of the thermal conductivity", "method": {"name": "Christoffel's equation for sound, starting from the crystal as relaxed in r²SCAN", "program": "VASP 6.6.1", "run_in": "r²SCAN", "by_quantity": ["Debye temperature, longitudinal speed of sound, transverse speed of sound: r²SCAN, from the elastic constants"], "in_general": "The elastic constants, from strained cells in the ground state's own method, give the speeds and the Debye temperature. Cahill's model gives the conductivity of a glass, and Slack's formula a rough one for the crystal, with no scattering calculated and the anharmonicity guessed from Poisson's ratio. In our test on 51 measured crystals, with r²SCAN's elastic constants, Slack's was typically off by a factor of 2.6, either way. The ground state's own program gives the stresses. Our own scripts fit the elastic constants to them, and apply the published formulas."}, "structure": {"cell": {"a": 3.069, "c": 18.641}, "sites": [["Ti", "2a", 0, 0, 0], ["Ti", "4f", "1/3", "2/3", 0.1269], ["Al", "2b", 0, 0, 0.25], ["C", "4f", "1/3", "2/3", 0.5694]], "relaxed_in": "r²SCAN", "starting_structure": "a calculated one from the Materials Project"}, "values": {"longitudinal_sound_speed_of_a_polycrystal_in_km/s": 9.08, "shear_sound_speed_of_a_polycrystal_in_km/s": 5.69, "Debye_mean_of_the_sound_speeds_in_km/s": 6.26, "highest_sound_speed_in_any_direction_in_km/s": 9.45, "lowest_sound_speed_in_any_direction_in_km/s": 5.48, "acoustic_impedance_of_a_polycrystal_in_MRayl": 38.6, "Debye_temperature_from_the_elastic_constants_in_K": 799, "least_lattice_thermal_conductivity_at_300_K_by_Cahill's_model_in_W/(m_K)": 1.48, "lattice_thermal_conductivity_at_300_K_by_Slack's_formula_in_W/(m_K)": null}, "notes_on_the_results": {"notes": ["Sound, from the elastic constants by VASP's r²SCAN: in a polycrystal 9.08 km/s lengthwise and 5.69 in shear, from a bulk modulus of 167 GPa, a shear modulus of 137 GPa and a density of 4.25 g/cm³. Its acoustic impedance is 38.6 MRayl.", "The three waves' speeds in km/s are 9.45, 5.94 and 5.48 along a; 8.60, 5.48 and 5.48 along c. Over all directions they range from 5.48 to 9.45.", "Debye temperature: 799 K, from a mean speed of 6.26 km/s, which is over the single crystal's directions and weights the slowest waves most.", "Cahill's model gives 1.48 W/(m K) at 300 K for the conductivity that its lattice would have as a glass, which is roughly the least that it could have.", "In r²SCAN it is a metal, whose electrons carry and scatter heat, so Slack's estimate is left out."]}, "run_times": {"this_calculation": ["The learned potential PET-OMat, finite-difference Hessian to precondition DFT's relaxation, 4 runs (12 atoms): 5 s each on 4 vCPUs (AMD EPYC), summing to 20 s.", "VASP, r²SCAN relaxation in a fixed cell for the elastic constants, 2 runs (12 atoms, 1,444 k-points, 3 steps): 7.7 to 15 min each on 16 vCPUs (AMD EPYC).", "VASP, r²SCAN relaxation in a fixed cell for the elastic constants, 2 runs (12 atoms, 1,444 k-points, 3 steps): 20 to 38 min each on 32 vCPUs.", "Together these used 37 vCPU-hours."]}}